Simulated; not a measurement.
{"formula": "LiC3O3N3H3Cl", "space_group": "R3m", "property": "second-order optical susceptibility", "method": {"name": "r²SCAN perturbation theory to third order, for the electrons at low frequency with the ions held, on the structure from r²SCAN+rVV10", "program": "The DFT code, with our own scripts for the figures over directions", "known_error": "In our tests on 17 crystals with gaps over 1.5 eV in r²SCAN, a main entry was typically 15% from the one measured with infrared light and at worst 3 times it, in NaNO₂, and small entries were far rougher."}, "notes": ["The response has local fields but no excitons, and keeps r²SCAN's own gap, which is about 5.4 eV on its k-mesh, though a mesh can miss the band edges.", "d is half of χ⁽²⁾, in Voigt's notation with x along a and z along c. Symmetry, and Kleinman's at low frequency, gives the entries that aren't listed, and all change sign in the inverted crystal.", "A powder's d is Kurtz and Perry's root mean square over orientations, which ignores phase matching. The largest d is a size, without its sign.", "Miller's ratio is the powder's d over the cube of the mean linear susceptibility.", "The groups that contain hydrogen are held in one orientation here. In a real crystal such groups often turn or are disordered, which can average their share of the effect away.", "The remaining notes are on the crystal's structure and ground state.", "The gap in r²SCAN+rVV10 is typically 20 to 30% too narrow, by our tests."], "structure": {"cell": {"a": 7.701, "c": 9.199}, "sites": [["Li", "3a", 0, 0, 0], ["C", "9b", 0.105, 0.895, 0.6066], ["O", "9b", 0.1966, 0.8034, 0.606], ["N", "9b", 0.2333, 0.7667, 0.2733], ["H", "9b", 0.1559, 0.8441, 0.2709], ["Cl", "3a", 0, 0, 0.2577]], "relaxed_in": "r²SCAN+rVV10", "starting_structure": "a measured one from the Crystallography Open Database"}, "values": {"powder_d_pm_per_V": 1.13, "largest_d_with_pump_and_harmonic_polarised_alike_pm_per_V": 1.65, "light_polarised_for_that_d": "at θ = 77° from z and φ = −30° from x", "d_pm_per_V": {"d22": 1.53, "d31": 0.37, "d33": 0.16}, "refractive_indices_for_light_polarised": {"across c": 1.691, "along c": 1.413}, "miller_ratio_pm_per_V": 0.289}, "ground_state": {"method": "r²SCAN+rVV10", "program": "dft", "energy_above_hull_meV_per_atom": 0, "magnetic_order": "none"}, "run_times": {"this_property": ["r²SCAN DFPT Raman tensors and χ⁽²⁾ with their ground state (14 atoms, 3×3×3 k-mesh, 4×4×4 k-mesh for the density and further k-points of its own for the field's response): 19 s on 16 vCPUs (AMD EPYC)."]}}